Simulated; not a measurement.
{"formula": "C3H11ClNOP", "space_group": "P-1", "property": "refractive index and optical absorption", "method": {"name": "r²SCAN+rVV10 by independent particles, moved to HSE06's gap, without excitons, local fields, phonons or spin–orbit coupling", "program": "dft", "known_error": "In our tests on three crystals of molecules or rare-gas atoms the refractive index was 6 to 9% too high, partly because their relaxed cells are denser than the measured ones."}, "notes": ["The onsets rest on HSE06's gap, which is too narrow in such crystals, and leave out excitons, which lower a real edge and so take back much of that error, or reverse it. In our two tests, that gap lay 0.3 and 0.4 eV above the measured edge of absorption.", "The remaining notes are on the crystal's structure and ground state.", "In a crystal of molecules, the gap in r²SCAN+rVV10 was typically 35 to 45% narrower than by G₀W₀ in our tests."], "structure": {"cell": {"a": 5.322, "b": 7.568, "c": 8.68, "alpha": 84, "beta": 87.79, "gamma": 88.38}, "sites": [["C", "2i", 0.1569, 0.2961, 0.1062], ["C", "2i", 0.1676, 0.5372, 0.6733], ["C", "2i", 0.2629, 0.8875, 0.7387], ["H", "2i", 0.0205, 0.1081, 0.7773], ["H", "2i", 0.0237, 0.3363, 0.0156], ["H", "2i", 0.0271, 0.435, 0.6721], ["H", "2i", 0.1616, 0.1204, 0.6004], ["H", "2i", 0.2529, 0.1727, 0.0801], ["H", "2i", 0.2683, 0.5556, 0.561], ["H", "2i", 0.295, 0.3994, 0.1103], ["H", "2i", 0.3018, 0.4951, 0.763], ["H", "2i", 0.333, 0.1492, 0.7565], ["H", "2i", 0.3281, 0.8547, 0.8566], ["H", "2i", 0.4199, 0.8659, 0.6573], ["P", "2i", 0.0071, 0.7403, 0.7101], ["O", "2i", 0.1632, 0.1856, 0.4161], ["N", "2i", 0.187, 0.0778, 0.718], ["Cl", "2i", 0.3298, 0.7738, 0.1592]], "relaxed_in": "r²SCAN+rVV10", "starting_structure": "a measured one from the Crystallography Open Database"}, "values": {"refractive_index_at_long_wavelengths": 1.6, "electronic_permittivity": 2.55, "refractive_index_at_589_nm": 1.61, "refractive_index_at_589_nm_by_polarisation": {"at 39° from b": 1.6, "at 53° from b": 1.6, "at 30° from a": 1.63}, "birefringence_at_long_wavelengths": 0.032, "birefringence_at_589_nm": 0.034, "abbe_number": 57, "onset_of_direct_absorption_at_1_per_μm_eV": 6.7, "onset_above_band_gap_eV": 0.1, "onset_of_direct_absorption_at_10_per_μm_eV": 7.25, "direct_absorption_at_589_nm_per_μm": 0, "efficiency_of_an_ideal_solar_cell_0.5_μm_thick_by_direct_absorption_percent": 0.0}, "ground_state": {"method": "r²SCAN+rVV10", "program": "dft", "energy_above_hull_meV_per_atom": 55, "magnetic_order": "none"}, "notes_on_the_results": {"notes": ["Every transition is moved up by 0.97 eV, which makes the least direct gap 6.63 eV, as in HSE06. The band gap in HSE06 is 6.59 eV, and without phonons nothing is absorbed between the two.", "The transition across r²SCAN+rVV10's least direct gap, at Γ, is weak: its Kane energy 2|p|²/m is 0.92 eV, as a mean over polarisations. The first transition at that point whose mean Kane energy is 1 eV or more lies 0.20 eV higher.", "Some polarisation reaches 1 per μm at 6.64 eV, and at 6.84 eV all of them do, a spread of 0.20 eV. The first polarisation lies at 32° from b and the last at 19° from a, 80° apart.", "Up to 14 eV, the mean ε₂, smoothed by 0.1 eV, has a peak of 4.1 at 12.0 eV."]}, "run_times": {"this_property": ["HSE06 single point with band energies (36 atoms, 18 k-points, bands at 9 k-points): 18 s on 16 vCPUs (AMD EPYC).", "r²SCAN+rVV10 single point with independent-particle optics (36 atoms, 54 k-points, 137 bands, k·p interpolation between the k-points): 26 s on 16 vCPUs (AMD EPYC).", "r²SCAN+rVV10 single point with independent-particle optics (36 atoms, 54 k-points, 1 k-point for the optics, 63 empty bands): 17 s on 16 vCPUs (AMD EPYC).", "Together these used 16 vCPU-minutes."]}}